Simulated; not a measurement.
{"material": "amorphous Ho₀.₇Ge₀.₃O₁.₆₅ on 4H-SiC", "family": "amorphous insulators on GaN and silicon carbide", "design": {"channel": "4H-SiC", "host": "Ho", "guest": "Ge", "share": 0.3, "nitrogen": 0}, "what": "one periodic stack of amorphous Ho₀.₇Ge₀.₃O₁.₆₅ and 4H-SiC(0001), with two interfaces", "formula": "Ho26C120Ge11H24O73Si120", "method": "Quenched from the melt with the learned potential PET-MAD, and partly relaxed in r²SCAN (our DFT code) with the channel's inner planes held. The barriers use this stack's line-up, HSE06 edges for the channel, and dielectric-dependent PBE0 edges for the vibrating glass. The channel is two mirrored halves, whose backs are capped with hydrogen and face each other across a gap.", "check_against_measurements": {"summary": "Barriers for holes were compared with 18 photoemission values from three groups, mostly of simple oxides on GaN. A change of insulator within one group's values was 0.63 eV off, against 1.03 eV for predicting no change, but among the metal oxides alone it was hardly better than predicting no change. Barriers for electrons failed the same check (1.6 eV off, no better than no change), and oxynitrides, the interface's own dipole and the other properties are unchecked.", "properties": {"barrier for holes": {"bar": "missed, with an error in a change of 0.63 eV, where 0.5 was allowed and predicting no change gives 1.03", "least_change_taken_as_resolved": "0.65 eV"}}, "failed": {"barrier for electrons": "an error in a change of 1.63 eV, against a bar of 0.50 and 1.60 for predicting no change"}}, "known_limit": "Against 12 measured cases on GaN and SiC, ten of this method's conduction edges were within about 0.8 eV, as often high as low. MgO's was about 3 eV too low, and that of an oxide of Al and Ti 1.5 eV too high. So a change in the barrier for electrons between insulators was no better than predicting none. Where our DFT code holds a lanthanide's 4f shell in the core, it uses pslibrary's PAW files with an added f projector. That projector was set by agreement with VASP, so a repeat in VASP isn't wholly independent.", "caveats": ["The learned potential treated Ho as Y. DFT has Ho with its 4f shell in the core, so the edges leave out any 4f levels.", "By our own rule, a cell is partly crystallised if its cations' strongest Bragg peak is over half a perfect crystal's. Glassy ones have 0.15 to 0.4 of it, and some lie between.", "The hybrid's gaps of these glasses can miss those of real films by about 2 eV either way. Silica's is 9.9 eV against a measured 8.9 (Afanas'ev and Stesmans, 2000), and MgO's barriers on GaN are 2.3 eV for holes and 0.1 for electrons, against a measured 1.2 and 2.8 (Supardan and colleagues, 2019)."], "quench_ps": 13.8, "partly_crystallised": false, "strongest_bragg_peak_of_the_cations": 0.212, "barriers_ev": {"electrons": null, "holes": null}, "r2scan_gap_at_one_k_point_ev": 0.037, "largest_force_left_ev_angstrom": 0.054, "structure_from_learned_potential": {"lattice_angstrom": [[9.228, 5.328, 0.0], [-9.228, 5.328, 0.0], [0.0, 0.0, 45.46]], "sites_fractional": [["Si", 0.001, 0.504, 0.6034], ["Si", 0.1678, 0.8374, 0.6051], ["Si", 0.0056, 0.0112, 0.6042], ["Si", 0.1673, 0.3415, 0.6029], ["Si", 0.3353, 0.6716, 0.604], ["Si", 0.3362, 0.1762, 0.604], ["Si", 0.501, 0.5063, 0.6031], ["Si", 0.674, 0.837, 0.604], ["Si", 0.5048, 0.0038, 0.6035], ["Si", 0.6711, 0.3336, 0.6024], ["Si", 0.8304, 0.6658, 0.6045], ["Si", 0.8356, 0.1725, 0.6032], ["C", 0.1691, 0.6727, 0.5897], ["C", 0.3355, 0.0047, 0.5908], ["C", 0.1706, 0.1738, 0.589], ["C", 0.335, 0.5063, 0.5889], ["C", 0.504, 0.837, 0.5899], ["C", 0.5042, 0.3381, 0.5895], ["C", 0.6691, 0.6701, 0.5888], ["C", 0.8373, 0.0058, 0.5896], ["C", 0.6678, 0.1678, 0.5884], ["C", 0.8339, 0.5027, 0.5891], ["C", 0.0005, 0.8369, 0.591], ["C", 1.0, 0.3376, 0.5886], ["Si", 0.1672, 0.6679, 0.5481], ["Si", 0.3333, 0.0005, 0.5484], ["Si", 0.1673, 0.1678, 0.5478], ["Si", 0.3335, 0.5014, 0.5478], ["Si", 0.5007, 0.8337, 0.5481], ["Si", 0.5006, 0.334, 0.5479], ["Si", 0.6672, 0.6672, 0.5478], ["Si", 0.8341, 0.001, 0.5481], ["Si", 0.6668, 0.1666, 0.5474], ["Si", 0.8333, 0.5006, 0.5478], ["Si", 1.0, 0.8337, 0.5486], ["Si", 0.9998, 0.3339, 0.5476], ["C", 0.1667, 0.5, 0.5337], ["C", 0.3333, 0.8333, 0.5337], ["C", 0.1667, 1.0, 0.5337], ["C", 0.3333, 0.3333, 0.5337], ["C", 0.5, 0.6667, 0.5337], ["C", 0.5, 0.1667, 0.5337], ["C", 0.6667, 0.5, 0.5337], ["C", 0.8333, 0.8333, 0.5337], ["C", 0.6667, 1.0, 0.5337], ["C", 0.8333, 0.3333, 0.5337], ["C", 0.0, 0.6667, 0.5337], ["C", 0.0, 0.1667, 0.5337], ["Si", 0.1667, 0.5, 0.492], ["Si", 0.3333, 0.8333, 0.492], ["Si", 0.1667, 1.0, 0.492], ["Si", 0.3333, 0.3333, 0.492], ["Si", 0.5, 0.6667, 0.492], ["Si", 0.5, 0.1667, 0.492], ["Si", 0.6667, 0.5, 0.492], ["Si", 0.8333, 0.8333, 0.492], ["Si", 0.6667, 1.0, 0.492], ["Si", 0.8333, 0.3333, 0.492], ["Si", 0.0, 0.6667, 0.492], ["Si", 0.0, 0.1667, 0.492], ["C", 0.1667, 0.6667, 0.4782], ["C", 0.3333, 0.0, 0.4782], ["C", 0.1667, 0.1667, 0.4782], ["C", 0.3333, 0.5, 0.4782], ["C", 0.5, 0.8333, 0.4782], ["C", 0.5, 0.3333, 0.4782], ["C", 0.6667, 0.6667, 0.4782], ["C", 0.8333, 0.0, 0.4782], ["C", 0.6667, 0.1667, 0.4782], ["C", 0.8333, 0.5, 0.4782], ["C", 0.0, 0.8333, 0.4782], ["C", 0.0, 0.3333, 0.4782], ["Si", 0.1667, 0.6667, 0.4367], ["Si", 0.3333, 0.0, 0.4367], ["Si", 0.1667, 0.1667, 0.4367], ["Si", 0.3333, 0.5, 0.4367], ["Si", 0.5, 0.8333, 0.4367], ["Si", 0.5, 0.3333, 0.4367], ["Si", 0.6667, 0.6667, 0.4367], ["Si", 0.8333, 0.0, 0.4367], ["Si", 0.6667, 0.1667, 0.4367], ["Si", 0.8333, 0.5, 0.4367], ["Si", 0.0, 0.8333, 0.4367], ["Si", 0.0, 0.3333, 0.4367], ["C", 1.0, 0.5, 0.4229], ["C", 0.1667, 0.8333, 0.4229], ["C", 0.0, 0.0, 0.4229], ["C", 0.1667, 0.3333, 0.4229], ["C", 0.3333, 0.6667, 0.4229], ["C", 0.3333, 0.1667, 0.4229], ["C", 0.5, 0.5, 0.4229], ["C", 0.6667, 0.8333, 0.4229], ["C", 0.5, 1.0, 0.4229], ["C", 0.6667, 0.3333, 0.4229], ["C", 0.8333, 0.6667, 0.4229], ["C", 0.8333, 0.1667, 0.4229], ["Si", 1.0, 0.5, 0.3813], ["Si", 0.1667, 0.8333, 0.3813], ["Si", 0.0, 0.0, 0.3813], ["Si", 0.1667, 0.3333, 0.3813], ["Si", 0.3333, 0.6667, 0.3813], ["Si", 0.3333, 0.1667, 0.3813], ["Si", 0.5, 0.5, 0.3813], ["Si", 0.6667, 0.8333, 0.3813], ["Si", 0.5, 1.0, 0.3813], ["Si", 0.6667, 0.3333, 0.3813], ["Si", 0.8333, 0.6667, 0.3813], ["Si", 0.8333, 0.1667, 0.3813], ["C", 0.1667, 0.6667, 0.3674], ["C", 0.3333, 0.0, 0.3674], ["C", 0.1667, 0.1667, 0.3674], ["C", 0.3333, 0.5, 0.3674], ["C", 0.5, 0.8333, 0.3674], ["C", 0.5, 0.3333, 0.3674], ["C", 0.6667, 0.6667, 0.3674], ["C", 0.8333, 0.0, 0.3674], ["C", 0.6667, 0.1667, 0.3674], ["C", 0.8333, 0.5, 0.3674], ["C", 0.0, 0.8333, 0.3674], ["C", 0.0, 0.3333, 0.3674], ["H", 0.1667, 0.6667, 0.3439], ["H", 0.3333, 0.0, 0.3439], ["H", 0.1667, 0.1667, 0.3439], ["H", 0.3333, 0.5, 0.3439], ["H", 0.5, 0.8333, 0.3439], ["H", 0.5, 0.3333, 0.3439], ["H", 0.6667, 0.6667, 0.3439], ["H", 0.8333, 0.0, 0.3439], ["H", 0.6667, 0.1667, 0.3439], ["H", 0.8333, 0.5, 0.3439], ["H", 0.0, 0.8333, 0.3439], ["H", 0.0, 0.3333, 0.3439], ["Si", 0.9974, 0.5033, 0.9986], ["Si", 0.1698, 0.838, 0.0005], ["Si", 0.9971, 0.9998, 0.9998], ["Si", 0.1637, 0.3378, 0.9989], ["Si", 0.3321, 0.67, 0.0005], ["Si", 0.3314, 0.1708, 0.0012], ["Si", 0.4992, 0.5039, 1.0], ["Si", 0.6596, 0.8338, 1.0], ["Si", 0.4981, 0.0044, 0.001], ["Si", 0.6665, 0.3353, 0.9981], ["Si", 0.8308, 0.667, 0.0], ["Si", 0.832, 0.1685, 0.9989], ["C", 0.1656, 0.6691, 0.0136], ["C", 0.3324, 0.0044, 0.0149], ["C", 0.1636, 0.1698, 0.0136], ["C", 0.3323, 0.5025, 0.0137], ["C", 0.4964, 0.8366, 0.0146], ["C", 0.5001, 0.3373, 0.0132], ["C", 0.665, 0.669, 0.014], ["C", 0.83, 0.9996, 0.0133], ["C", 0.6658, 0.1696, 0.0137], ["C", 0.831, 0.5009, 0.0136], ["C", 0.9998, 0.8339, 0.0136], ["C", 0.9982, 0.3365, 0.0134], ["Si", 0.1663, 0.6668, 0.0551], ["Si", 0.3331, 0.0006, 0.0558], ["Si", 0.1659, 0.1674, 0.0551], ["Si", 0.333, 0.5001, 0.0552], ["Si", 0.4995, 0.834, 0.0556], ["Si", 0.5005, 0.3343, 0.055], ["Si", 0.6664, 0.6671, 0.0553], ["Si", 0.8326, 0.9999, 0.0549], ["Si", 0.6669, 0.1676, 0.055], ["Si", 0.8329, 0.4996, 0.0549], ["Si", 0.9999, 0.8332, 0.0552], ["Si", 0.9996, 0.3339, 0.0548], ["C", 0.1667, 0.5, 0.0691], ["C", 0.3333, 0.8333, 0.0691], ["C", 0.1667, 1.0, 0.0691], ["C", 0.3333, 0.3333, 0.0691], ["C", 0.5, 0.6667, 0.0691], ["C", 0.5, 0.1667, 0.0691], ["C", 0.6667, 0.5, 0.0691], ["C", 0.8333, 0.8333, 0.0691], ["C", 0.6667, 1.0, 0.0691], ["C", 0.8333, 0.3333, 0.0691], ["C", 0.0, 0.6667, 0.0691], ["C", 0.0, 0.1667, 0.0691], ["Si", 0.1667, 0.5, 0.1108], ["Si", 0.3333, 0.8333, 0.1108], ["Si", 0.1667, 1.0, 0.1108], ["Si", 0.3333, 0.3333, 0.1108], ["Si", 0.5, 0.6667, 0.1108], ["Si", 0.5, 0.1667, 0.1108], ["Si", 0.6667, 0.5, 0.1108], ["Si", 0.8333, 0.8333, 0.1108], ["Si", 0.6667, 1.0, 0.1108], ["Si", 0.8333, 0.3333, 0.1108], ["Si", 0.0, 0.6667, 0.1108], ["Si", 0.0, 0.1667, 0.1108], ["C", 0.1667, 0.6667, 0.1246], ["C", 0.3333, 0.0, 0.1246], ["C", 0.1667, 0.1667, 0.1246], ["C", 0.3333, 0.5, 0.1246], ["C", 0.5, 0.8333, 0.1246], ["C", 0.5, 0.3333, 0.1246], ["C", 0.6667, 0.6667, 0.1246], ["C", 0.8333, 0.0, 0.1246], ["C", 0.6667, 0.1667, 0.1246], ["C", 0.8333, 0.5, 0.1246], ["C", 0.0, 0.8333, 0.1246], ["C", 0.0, 0.3333, 0.1246], ["Si", 0.1667, 0.6667, 0.1662], ["Si", 0.3333, 0.0, 0.1662], ["Si", 0.1667, 0.1667, 0.1662], ["Si", 0.3333, 0.5, 0.1662], ["Si", 0.5, 0.8333, 0.1662], ["Si", 0.5, 0.3333, 0.1662], ["Si", 0.6667, 0.6667, 0.1662], ["Si", 0.8333, 0.0, 0.1662], ["Si", 0.6667, 0.1667, 0.1662], ["Si", 0.8333, 0.5, 0.1662], ["Si", 0.0, 0.8333, 0.1662], ["Si", 0.0, 0.3333, 0.1662], ["C", 1.0, 0.5, 0.1799], ["C", 0.1667, 0.8333, 0.1799], ["C", 0.0, 0.0, 0.1799], ["C", 0.1667, 0.3333, 0.1799], ["C", 0.3333, 0.6667, 0.1799], ["C", 0.3333, 0.1667, 0.1799], ["C", 0.5, 0.5, 0.1799], ["C", 0.6667, 0.8333, 0.1799], ["C", 0.5, 1.0, 0.1799], ["C", 0.6667, 0.3333, 0.1799], ["C", 0.8333, 0.6667, 0.1799], ["C", 0.8333, 0.1667, 0.1799], ["Si", 1.0, 0.5, 0.2215], ["Si", 0.1667, 0.8333, 0.2215], ["Si", 0.0, 0.0, 0.2215], ["Si", 0.1667, 0.3333, 0.2215], ["Si", 0.3333, 0.6667, 0.2215], ["Si", 0.3333, 0.1667, 0.2215], ["Si", 0.5, 0.5, 0.2215], ["Si", 0.6667, 0.8333, 0.2215], ["Si", 0.5, 1.0, 0.2215], ["Si", 0.6667, 0.3333, 0.2215], ["Si", 0.8333, 0.6667, 0.2215], ["Si", 0.8333, 0.1667, 0.2215], ["C", 0.1667, 0.6667, 0.2354], ["C", 0.3333, 0.0, 0.2354], ["C", 0.1667, 0.1667, 0.2354], ["C", 0.3333, 0.5, 0.2354], ["C", 0.5, 0.8333, 0.2354], ["C", 0.5, 0.3333, 0.2354], ["C", 0.6667, 0.6667, 0.2354], ["C", 0.8333, 0.0, 0.2354], ["C", 0.6667, 0.1667, 0.2354], ["C", 0.8333, 0.5, 0.2354], ["C", 0.0, 0.8333, 0.2354], ["C", 0.0, 0.3333, 0.2354], ["H", 0.1667, 0.6667, 0.259], ["H", 0.3333, 0.0, 0.259], ["H", 0.1667, 0.1667, 0.259], ["H", 0.3333, 0.5, 0.259], ["H", 0.5, 0.8333, 0.259], ["H", 0.5, 0.3333, 0.259], ["H", 0.6667, 0.6667, 0.259], ["H", 0.8333, 0.0, 0.259], ["H", 0.6667, 0.1667, 0.259], ["H", 0.8333, 0.5, 0.259], ["H", 0.0, 0.8333, 0.259], ["H", 0.0, 0.3333, 0.259], ["Ho", 0.9902, 0.4362, 0.8403], ["Ho", 0.339, 0.4491, 0.8747], ["O", 0.6779, 0.322, 0.6389], ["O", 0.4279, 0.2953, 0.8073], ["O", 0.6275, 0.819, 0.9648], ["O", 0.0617, 0.8046, 0.7514], ["O", 0.1523, 0.8697, 0.8658], ["O", 0.3367, 0.6844, 0.6402], ["Ho", 0.6195, 0.4574, 0.668], ["O", 0.581, 0.2225, 0.6891], ["O", 0.8473, 0.5516, 0.7572], ["Ho", 0.9729, 0.1388, 0.865], ["O", 0.9506, 0.3667, 0.7448], ["Ho", 0.2142, 0.2604, 0.6728], ["O", 0.0206, 0.2874, 0.9064], ["O", 0.999, 0.6792, 0.6971], ["Ho", 0.9899, 0.821, 0.9325], ["O", 0.8557, 0.3344, 0.691], ["O", 0.0708, 0.4251, 0.796], ["O", 0.7112, 0.9393, 0.801], ["O", 0.3297, 0.1673, 0.965], ["O", 0.5588, 0.2063, 0.8538], ["Ho", 0.2742, 0.4012, 0.8018], ["O", 0.5296, 0.4111, 0.8867], ["O", 0.4626, 0.0949, 0.9148], ["O", 0.3826, 0.8295, 0.843], ["O", 0.4874, 0.0125, 0.9649], ["Ge", 0.9005, 0.6897, 0.7275], ["O", 0.0179, 0.0263, 0.6399], ["O", 0.3523, 0.062, 0.7558], ["Ge", 0.7323, 0.8627, 0.8963], ["O", 0.8276, 0.6658, 0.9643], ["O", 0.5524, 0.3677, 0.7531], ["O", 0.9989, 0.9939, 0.9643], ["O", 0.1683, 0.8432, 0.6423], ["O", 0.3495, 0.8521, 0.6956], ["O", 0.3514, 0.559, 0.9167], ["O", 0.6301, 0.7016, 0.9176], ["Ho", 0.1113, 0.1681, 0.9306], ["Ho", 0.7807, 0.9831, 0.7224], ["Ge", 0.8632, 0.917, 0.8003], ["O", 0.8201, 0.657, 0.6407], ["O", 0.1371, 0.5933, 0.8771], ["Ho", 0.9753, 0.847, 0.6674], ["O", 0.682, 0.8351, 0.6394], ["Ge", 0.3411, 0.0265, 0.9452], ["O", 0.8165, 0.7349, 0.8047], ["O", 0.3363, 0.6666, 0.9642], ["O", 0.7297, 0.3136, 0.7955], ["O", 0.682, 0.0982, 0.7482], ["Ho", 0.0898, 0.628, 0.7743], ["Ho", 0.5074, 0.5517, 0.7304], ["O", 0.8296, 0.1798, 0.6389], ["Ho", 0.3621, 0.0391, 0.6706], ["Ho", 0.6921, 0.1626, 0.9284], ["O", 0.1652, 0.3517, 0.6378], ["Ge", 0.4863, 0.6608, 0.9443], ["O", 0.2164, 0.2096, 0.8848], ["O", 0.9282, 0.9615, 0.9036], ["O", 0.8963, 0.8561, 0.7155], ["O", 0.7507, 0.3633, 0.9012], ["Ho", 0.8642, 0.205, 0.7829], ["O", 0.9356, 0.0289, 0.7679], ["O", 0.5158, 0.0106, 0.6402], ["Ge", 0.0048, 0.3371, 0.7099], ["O", 0.004, 0.5173, 0.9634], ["Ho", 0.9036, 0.7536, 0.8538], ["O", 0.6979, 0.0035, 0.8997], ["Ho", 0.4909, 0.7599, 0.8097], ["O", 0.986, 0.9964, 0.8299], ["O", 0.5636, 0.7839, 0.719], ["O", 0.0737, 0.6664, 0.823], ["O", 0.1365, 0.3413, 0.8451], ["O", 0.5001, 0.5082, 0.6384], ["Ge", 0.716, 0.1983, 0.6652], ["O", 0.7294, 0.8052, 0.8607], ["O", 0.6863, 0.0409, 0.6865], ["O", 0.4102, 0.5621, 0.8345], ["O", 0.1998, 0.0053, 0.9203], ["O", 0.3322, 0.749, 0.7733], ["Ho", 0.1174, 0.0265, 0.7384], ["O", 0.6655, 0.3371, 0.9624], ["Ho", 0.3269, 0.091, 0.8776], ["Ho", 0.1231, 0.4947, 0.9278], ["O", 0.7752, 0.5035, 0.8436], ["O", 0.0098, 0.174, 0.709], ["O", 0.8621, 0.6644, 0.9004], ["O", 0.826, 0.2034, 0.836], ["O", 0.245, 0.2506, 0.7617], ["Ho", 0.7185, 0.3253, 0.7325], ["O", 0.0016, 0.5122, 0.6384], ["O", 0.7146, 0.5723, 0.7116], ["O", 0.1822, 0.0432, 0.6927], ["O", 0.4932, 0.5722, 0.7789], ["O", 0.4197, 0.4007, 0.6952], ["Ho", 0.6703, 0.4986, 0.795], ["O", 0.1731, 0.4753, 0.6994], ["O", 0.828, 0.1665, 0.9639], ["O", 0.1897, 0.8562, 0.9642], ["Ge", 0.6609, 0.3792, 0.8702], ["Ho", 0.6828, 0.5068, 0.9291], ["Ho", 0.5248, 0.8248, 0.6691], ["O", 0.3396, 0.1881, 0.6401], ["Ge", 0.2048, 0.7466, 0.8529], ["O", 0.1637, 0.3438, 0.9631], ["Ho", 0.1494, 0.6366, 0.6709], ["Ge", 0.6233, 0.1462, 0.8207], ["O", 0.5047, 0.5171, 0.9632], ["Ho", 0.4414, 0.9133, 0.7399], ["Ge", 0.3962, 0.2308, 0.7705]]}, "structure_after_r2scan": {"lattice_angstrom": [[9.228, 5.328, 0.0], [-9.228, 5.328, 0.0], [0.0, 0.0, 45.46]], "sites_fractional": [["Si", 0.0013, 0.5013, 0.6035], ["Si", 0.1672, 0.8337, 0.6053], ["Si", 0.0046, 0.0062, 0.6047], ["Si", 0.1676, 0.3374, 0.6035], ["Si", 0.3347, 0.6682, 0.604], ["Si", 0.3361, 0.172, 0.6047], ["Si", 0.5015, 0.5034, 0.6037], ["Si", 0.673, 0.8341, 0.6039], ["Si", 0.5045, 0.0006, 0.6038], ["Si", 0.6705, 0.3301, 0.6029], ["Si", 0.8299, 0.6627, 0.6046], ["Si", 0.8347, 0.1688, 0.6034], ["C", 0.1676, 0.6686, 0.5895], ["C", 0.334, 0.0005, 0.5909], ["C", 0.169, 0.1687, 0.5893], ["C", 0.3336, 0.5018, 0.5891], ["C", 0.5019, 0.8331, 0.5897], ["C", 0.5025, 0.3339, 0.5898], ["C", 0.6673, 0.666, 0.5886], ["C", 0.8363, 0.0019, 0.5896], ["C", 0.6665, 0.164, 0.5884], ["C", 0.8324, 0.4984, 0.589], ["C", 0.999, 0.8323, 0.5909], ["C", 0.999, 0.3331, 0.5887], ["Si", 0.1674, 0.6677, 0.5481], ["Si", 0.3336, 0.0003, 0.5485], ["Si", 0.1675, 0.1675, 0.548], ["Si", 0.3339, 0.501, 0.5479], ["Si", 0.5009, 0.8336, 0.5481], ["Si", 0.5008, 0.3339, 0.5481], ["Si", 0.6674, 0.6671, 0.5478], ["Si", 0.8346, 0.0009, 0.5481], ["Si", 0.667, 0.1664, 0.5475], ["Si", 0.8335, 0.5003, 0.5478], ["Si", 0.0001, 0.8334, 0.5486], ["Si", 0.0002, 0.3337, 0.5477], ["C", 0.1667, 0.5, 0.5337], ["C", 0.3333, 0.8333, 0.5337], ["C", 0.1667, 1.0, 0.5337], ["C", 0.3333, 0.3333, 0.5337], ["C", 0.5, 0.6667, 0.5337], ["C", 0.5, 0.1667, 0.5337], ["C", 0.6667, 0.5, 0.5337], ["C", 0.8333, 0.8333, 0.5337], ["C", 0.6667, 1.0, 0.5337], ["C", 0.8333, 0.3333, 0.5337], ["C", 0.0, 0.6667, 0.5337], ["C", 0.0, 0.1667, 0.5337], ["Si", 0.1667, 0.5, 0.492], ["Si", 0.3333, 0.8333, 0.492], ["Si", 0.1667, 1.0, 0.492], ["Si", 0.3333, 0.3333, 0.492], ["Si", 0.5, 0.6667, 0.492], ["Si", 0.5, 0.1667, 0.492], ["Si", 0.6667, 0.5, 0.492], ["Si", 0.8333, 0.8333, 0.492], ["Si", 0.6667, 1.0, 0.492], ["Si", 0.8333, 0.3333, 0.492], ["Si", 0.0, 0.6667, 0.492], ["Si", 0.0, 0.1667, 0.492], ["C", 0.1667, 0.6667, 0.4782], ["C", 0.3333, 0.0, 0.4782], ["C", 0.1667, 0.1667, 0.4782], ["C", 0.3333, 0.5, 0.4782], ["C", 0.5, 0.8333, 0.4782], ["C", 0.5, 0.3333, 0.4782], ["C", 0.6667, 0.6667, 0.4782], ["C", 0.8333, 0.0, 0.4782], ["C", 0.6667, 0.1667, 0.4782], ["C", 0.8333, 0.5, 0.4782], ["C", 0.0, 0.8333, 0.4782], ["C", 0.0, 0.3333, 0.4782], ["Si", 0.1667, 0.6667, 0.4367], ["Si", 0.3333, 0.0, 0.4367], ["Si", 0.1667, 0.1667, 0.4367], ["Si", 0.3333, 0.5, 0.4367], ["Si", 0.5, 0.8333, 0.4367], ["Si", 0.5, 0.3333, 0.4367], ["Si", 0.6667, 0.6667, 0.4367], ["Si", 0.8333, 0.0, 0.4367], ["Si", 0.6667, 0.1667, 0.4367], ["Si", 0.8333, 0.5, 0.4367], ["Si", 0.0, 0.8333, 0.4367], ["Si", 0.0, 0.3333, 0.4367], ["C", 1.0, 0.5, 0.4229], ["C", 0.1667, 0.8333, 0.4229], ["C", 0.0, 0.0, 0.4229], ["C", 0.1667, 0.3333, 0.4229], ["C", 0.3333, 0.6667, 0.4229], ["C", 0.3333, 0.1667, 0.4229], ["C", 0.5, 0.5, 0.4229], ["C", 0.6667, 0.8333, 0.4229], ["C", 0.5, 1.0, 0.4229], ["C", 0.6667, 0.3333, 0.4229], ["C", 0.8333, 0.6667, 0.4229], ["C", 0.8333, 0.1667, 0.4229], ["Si", 1.0, 0.5, 0.3813], ["Si", 0.1667, 0.8333, 0.3813], ["Si", 0.0, 0.0, 0.3813], ["Si", 0.1667, 0.3333, 0.3813], ["Si", 0.3333, 0.6667, 0.3813], ["Si", 0.3333, 0.1667, 0.3813], ["Si", 0.5, 0.5, 0.3813], ["Si", 0.6667, 0.8333, 0.3813], ["Si", 0.5, 1.0, 0.3813], ["Si", 0.6667, 0.3333, 0.3813], ["Si", 0.8333, 0.6667, 0.3813], ["Si", 0.8333, 0.1667, 0.3813], ["C", 0.1667, 0.6667, 0.3674], ["C", 0.3333, 0.0, 0.3674], ["C", 0.1667, 0.1667, 0.3674], ["C", 0.3333, 0.5, 0.3674], ["C", 0.5, 0.8333, 0.3674], ["C", 0.5, 0.3333, 0.3674], ["C", 0.6667, 0.6667, 0.3674], ["C", 0.8333, 0.0, 0.3674], ["C", 0.6667, 0.1667, 0.3674], ["C", 0.8333, 0.5, 0.3674], ["C", 0.0, 0.8333, 0.3674], ["C", 0.0, 0.3333, 0.3674], ["H", 0.1667, 0.6667, 0.3439], ["H", 0.3333, 0.0, 0.3439], ["H", 0.1667, 0.1667, 0.3439], ["H", 0.3333, 0.5, 0.3439], ["H", 0.5, 0.8333, 0.3439], ["H", 0.5, 0.3333, 0.3439], ["H", 0.6667, 0.6667, 0.3439], ["H", 0.8333, 0.0, 0.3439], ["H", 0.6667, 0.1667, 0.3439], ["H", 0.8333, 0.5, 0.3439], ["H", 0.0, 0.8333, 0.3439], ["H", 0.0, 0.3333, 0.3439], ["Si", 0.9993, 0.5008, 0.9979], ["Si", 0.1702, 0.834, 0.0005], ["Si", 0.9984, 0.9968, 0.9994], ["Si", 0.1649, 0.3338, 0.9985], ["Si", 0.3331, 0.6662, 0.9999], ["Si", 0.3318, 0.1671, 0.0004], ["Si", 0.5007, 0.5004, 0.9997], ["Si", 0.6608, 0.8309, 0.9994], ["Si", 0.4992, 0.0011, 0.001], ["Si", 0.6672, 0.332, 0.9977], ["Si", 0.8312, 0.6637, 0.9997], ["Si", 0.8338, 0.1663, 0.9982], ["C", 0.1666, 0.6658, 0.0133], ["C", 0.3328, 0.0013, 0.0146], ["C", 0.1646, 0.1665, 0.0132], ["C", 0.333, 0.4989, 0.0133], ["C", 0.4971, 0.8332, 0.0142], ["C", 0.5001, 0.3333, 0.0127], ["C", 0.6658, 0.6663, 0.0137], ["C", 0.8308, 0.997, 0.0127], ["C", 0.6668, 0.1666, 0.0134], ["C", 0.8318, 0.4976, 0.0131], ["C", 0.9999, 0.8305, 0.0134], ["C", 0.9993, 0.3336, 0.0129], ["Si", 0.1667, 0.6664, 0.0549], ["Si", 0.3334, 0.0004, 0.0556], ["Si", 0.1663, 0.1671, 0.0549], ["Si", 0.3333, 0.4998, 0.0549], ["Si", 0.4997, 0.8335, 0.0554], ["Si", 0.5006, 0.3338, 0.0548], ["Si", 0.6668, 0.6669, 0.0551], ["Si", 0.8329, 0.9996, 0.0546], ["Si", 0.6675, 0.1674, 0.0548], ["Si", 0.8333, 0.4993, 0.0546], ["Si", 0.0001, 0.8328, 0.055], ["Si", 0.0, 0.3337, 0.0545], ["C", 0.1667, 0.5, 0.0691], ["C", 0.3333, 0.8333, 0.0691], ["C", 0.1667, 1.0, 0.0691], ["C", 0.3333, 0.3333, 0.0691], ["C", 0.5, 0.6667, 0.0691], ["C", 0.5, 0.1667, 0.0691], ["C", 0.6667, 0.5, 0.0691], ["C", 0.8333, 0.8333, 0.0691], ["C", 0.6667, 1.0, 0.0691], ["C", 0.8333, 0.3333, 0.0691], ["C", 0.0, 0.6667, 0.0691], ["C", 0.0, 0.1667, 0.0691], ["Si", 0.1667, 0.5, 0.1108], ["Si", 0.3333, 0.8333, 0.1108], ["Si", 0.1667, 1.0, 0.1108], ["Si", 0.3333, 0.3333, 0.1108], ["Si", 0.5, 0.6667, 0.1108], ["Si", 0.5, 0.1667, 0.1108], ["Si", 0.6667, 0.5, 0.1108], ["Si", 0.8333, 0.8333, 0.1108], ["Si", 0.6667, 1.0, 0.1108], ["Si", 0.8333, 0.3333, 0.1108], ["Si", 0.0, 0.6667, 0.1108], ["Si", 0.0, 0.1667, 0.1108], ["C", 0.1667, 0.6667, 0.1246], ["C", 0.3333, 0.0, 0.1246], ["C", 0.1667, 0.1667, 0.1246], ["C", 0.3333, 0.5, 0.1246], ["C", 0.5, 0.8333, 0.1246], ["C", 0.5, 0.3333, 0.1246], ["C", 0.6667, 0.6667, 0.1246], ["C", 0.8333, 0.0, 0.1246], ["C", 0.6667, 0.1667, 0.1246], ["C", 0.8333, 0.5, 0.1246], ["C", 0.0, 0.8333, 0.1246], ["C", 0.0, 0.3333, 0.1246], ["Si", 0.1667, 0.6667, 0.1662], ["Si", 0.3333, 0.0, 0.1662], ["Si", 0.1667, 0.1667, 0.1662], ["Si", 0.3333, 0.5, 0.1662], ["Si", 0.5, 0.8333, 0.1662], ["Si", 0.5, 0.3333, 0.1662], ["Si", 0.6667, 0.6667, 0.1662], ["Si", 0.8333, 0.0, 0.1662], ["Si", 0.6667, 0.1667, 0.1662], ["Si", 0.8333, 0.5, 0.1662], ["Si", 0.0, 0.8333, 0.1662], ["Si", 0.0, 0.3333, 0.1662], ["C", 1.0, 0.5, 0.1799], ["C", 0.1667, 0.8333, 0.1799], ["C", 0.0, 0.0, 0.1799], ["C", 0.1667, 0.3333, 0.1799], ["C", 0.3333, 0.6667, 0.1799], ["C", 0.3333, 0.1667, 0.1799], ["C", 0.5, 0.5, 0.1799], ["C", 0.6667, 0.8333, 0.1799], ["C", 0.5, 1.0, 0.1799], ["C", 0.6667, 0.3333, 0.1799], ["C", 0.8333, 0.6667, 0.1799], ["C", 0.8333, 0.1667, 0.1799], ["Si", 1.0, 0.5, 0.2215], ["Si", 0.1667, 0.8333, 0.2215], ["Si", 0.0, 0.0, 0.2215], ["Si", 0.1667, 0.3333, 0.2215], ["Si", 0.3333, 0.6667, 0.2215], ["Si", 0.3333, 0.1667, 0.2215], ["Si", 0.5, 0.5, 0.2215], ["Si", 0.6667, 0.8333, 0.2215], ["Si", 0.5, 1.0, 0.2215], ["Si", 0.6667, 0.3333, 0.2215], ["Si", 0.8333, 0.6667, 0.2215], ["Si", 0.8333, 0.1667, 0.2215], ["C", 0.1667, 0.6667, 0.2354], ["C", 0.3333, 0.0, 0.2354], ["C", 0.1667, 0.1667, 0.2354], ["C", 0.3333, 0.5, 0.2354], ["C", 0.5, 0.8333, 0.2354], ["C", 0.5, 0.3333, 0.2354], ["C", 0.6667, 0.6667, 0.2354], ["C", 0.8333, 0.0, 0.2354], ["C", 0.6667, 0.1667, 0.2354], ["C", 0.8333, 0.5, 0.2354], ["C", 0.0, 0.8333, 0.2354], ["C", 0.0, 0.3333, 0.2354], ["H", 0.1667, 0.6667, 0.259], ["H", 0.3333, 0.0, 0.259], ["H", 0.1667, 0.1667, 0.259], ["H", 0.3333, 0.5, 0.259], ["H", 0.5, 0.8333, 0.259], ["H", 0.5, 0.3333, 0.259], ["H", 0.6667, 0.6667, 0.259], ["H", 0.8333, 0.0, 0.259], ["H", 0.6667, 0.1667, 0.259], ["H", 0.8333, 0.5, 0.259], ["H", 0.0, 0.8333, 0.259], ["H", 0.0, 0.3333, 0.259], ["Ho", 0.9974, 0.4044, 0.8413], ["Ho", 0.3184, 0.4192, 0.8754], ["O", 0.6739, 0.3132, 0.639], ["O", 0.4246, 0.2704, 0.8055], ["O", 0.6297, 0.8134, 0.964], ["O", 0.0536, 0.774, 0.7508], ["O", 0.1439, 0.8412, 0.864], ["O", 0.3333, 0.6773, 0.6399], ["Ho", 0.6071, 0.4362, 0.6688], ["O", 0.5722, 0.2031, 0.689], ["O", 0.8368, 0.5207, 0.7559], ["Ho", 0.9775, 0.1019, 0.8637], ["O", 0.9359, 0.3318, 0.745], ["Ho", 0.2012, 0.2374, 0.6734], ["O", 0.0602, 0.2898, 0.9029], ["O", 0.9913, 0.6577, 0.6958], ["Ho", 0.9891, 0.8105, 0.9332], ["O", 0.8449, 0.3148, 0.6912], ["O", 0.0632, 0.3945, 0.7956], ["O", 0.6982, 0.9074, 0.8], ["O", 0.3275, 0.1583, 0.9637], ["O", 0.5502, 0.1865, 0.854], ["Ho", 0.2681, 0.3692, 0.8018], ["O", 0.5223, 0.3985, 0.8877], ["O", 0.4575, 0.0741, 0.9141], ["O", 0.3728, 0.8036, 0.8392], ["O", 0.4885, 0.0076, 0.9647], ["Ge", 0.8921, 0.6625, 0.727], ["O", 0.0162, 0.0137, 0.6403], ["O", 0.3484, 0.0367, 0.7533], ["Ge", 0.7411, 0.8612, 0.8988], ["O", 0.8266, 0.6582, 0.9638], ["O", 0.544, 0.3426, 0.7516], ["O", 0.0027, 0.9883, 0.9639], ["O", 0.1666, 0.8346, 0.6422], ["O", 0.3436, 0.8325, 0.695], ["O", 0.3593, 0.5521, 0.9158], ["O", 0.6379, 0.6938, 0.9172], ["Ho", 0.1222, 0.1567, 0.9303], ["Ho", 0.7733, 0.9581, 0.7224], ["Ge", 0.8522, 0.8875, 0.7992], ["O", 0.8182, 0.6505, 0.6404], ["O", 0.1447, 0.5681, 0.8758], ["Ho", 0.9738, 0.8317, 0.6681], ["O", 0.6775, 0.8293, 0.639], ["Ge", 0.3388, 0.0139, 0.9451], ["O", 0.8032, 0.7048, 0.804], ["O", 0.3381, 0.6584, 0.9634], ["O", 0.7163, 0.2784, 0.7941], ["O", 0.6706, 0.0667, 0.7477], ["Ho", 0.0787, 0.5966, 0.7752], ["Ho", 0.5016, 0.5281, 0.7304], ["O", 0.8252, 0.1711, 0.6389], ["Ho", 0.3553, 0.022, 0.6716], ["Ho", 0.6828, 0.1513, 0.9297], ["O", 0.1643, 0.3403, 0.6383], ["Ge", 0.4909, 0.6536, 0.9439], ["O", 0.2133, 0.1779, 0.8813], ["O", 0.9347, 0.9595, 0.9069], ["O", 0.8916, 0.8336, 0.7148], ["O", 0.7435, 0.347, 0.901], ["Ho", 0.8547, 0.1757, 0.7834], ["O", 0.9191, 0.9961, 0.7658], ["O", 0.5138, 0.0035, 0.6404], ["Ge", 0.9922, 0.3119, 0.7098], ["O", 0.0074, 0.5112, 0.9625], ["Ho", 0.8965, 0.7252, 0.8535], ["O", 0.6971, 0.995, 0.9016], ["Ho", 0.4776, 0.7251, 0.8081], ["O", 0.9896, 0.9763, 0.8256], ["O", 0.5561, 0.7597, 0.7176], ["O", 0.0619, 0.6295, 0.8231], ["O", 0.1319, 0.3057, 0.8427], ["O", 0.5029, 0.5044, 0.6388], ["Ge", 0.7064, 0.1794, 0.6655], ["O", 0.7663, 0.829, 0.8622], ["O", 0.6801, 0.0218, 0.6863], ["O", 0.3989, 0.5324, 0.8345], ["O", 0.198, 0.9886, 0.9193], ["O", 0.319, 0.7164, 0.772], ["Ho", 0.1072, 0.9951, 0.7389], ["O", 0.6644, 0.3301, 0.9618], ["Ho", 0.3201, 0.0588, 0.8768], ["Ho", 0.1345, 0.4823, 0.9293], ["O", 0.7537, 0.4815, 0.8429], ["O", 0.9966, 0.1493, 0.7069], ["O", 0.8642, 0.6539, 0.8999], ["O", 0.8231, 0.1788, 0.8357], ["O", 0.2335, 0.2163, 0.7613], ["Ho", 0.7058, 0.2897, 0.7335], ["O", 0.0008, 0.5051, 0.6383], ["O", 0.7053, 0.5548, 0.7109], ["O", 0.1741, 0.023, 0.6929], ["O", 0.4788, 0.5427, 0.7781], ["O", 0.4083, 0.378, 0.6949], ["Ho", 0.6623, 0.4665, 0.7948], ["O", 0.159, 0.4509, 0.6987], ["O", 0.8304, 0.1645, 0.9631], ["O", 0.1891, 0.8476, 0.9639], ["Ge", 0.6475, 0.3598, 0.8708], ["Ho", 0.684, 0.4979, 0.929], ["Ho", 0.5201, 0.8085, 0.6696], ["O", 0.3384, 0.1773, 0.6408], ["Ge", 0.1988, 0.7185, 0.8518], ["O", 0.1647, 0.334, 0.9624], ["Ho", 0.1467, 0.619, 0.6717], ["Ge", 0.6231, 0.1211, 0.8235], ["O", 0.508, 0.5103, 0.9627], ["Ho", 0.4322, 0.8841, 0.7399], ["Ge", 0.3891, 0.2033, 0.7692]]}, "definitions": "The barrier for holes is the channel's valence edge less the insulator's, and that for electrons is the insulator's conduction edge less the channel's. By our own rule, the glass's valence edge passes over one filled level for every 20 anions, which in oxides usually puts it 0.2 to 0.7 eV under the highest, and with nitrogen can put it further. Its conduction edge passes over up to as many empty levels that are spread over fewer than ten atoms.", "notes_on_the_results": {"why_null": "Most of this design's stacks have no gap, so charge can cross their interfaces and pin the line-up. The mean barriers are left null, as are those of each stack with no gap."}, "run_times": ["r²SCAN and HSE06 on the channel's crystal in our DFT code (8 atoms): 8 s on 16 vCPUs (Intel Xeon).", "melt, quench and vibrations of the glass with PET-MAD, 6 runs (106 atoms): 1,699 to 2,194 s each on 4 vCPUs (AMD EPYC).", "r²SCAN relaxation of the glass in our DFT code, 6 runs (106 atoms): 118 to 407 s each on 16 vCPUs (AMD EPYC, Intel Xeon).", "levels of the glass in our DFT code, once with HSE06 and twice with dielectric-dependent PBE0, 6 runs (106 atoms): 286 to 583 s each on 16 vCPUs (AMD EPYC, Intel Xeon).", "melt and quench of the insulator on the channel with PET-MAD, 10 runs (278 atoms): 779 to 1,866 s each on 16 vCPUs (AMD EPYC, Intel Xeon).", "r²SCAN relaxation of the stack in our DFT code, 10 runs (374 atoms): 224 to 546 s each on 16 vCPUs (AMD EPYC, Intel Xeon)."]}